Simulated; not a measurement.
{"formula": "Fe2B2O5", "space_group": "P-1", "property": "effective masses", "method": {"name": "r²SCAN+U without spin–orbit coupling or phonons, as the bare bands' conductivity masses, averaged over each edge's carriers at 300 K", "program": "The DFT code and BoltzTraP2 26.3.1"}, "notes": ["A carrier's mass is the harmonic mean over directions.", "The distance to the next band is the least at one k-point, among the states within 0.1 eV of the edge.", "The moments are held in their order, which a real crystal may have lost at 300 K. Another order, even of nearly the same energy, can halve or double a heavy mass.", "Values are capped at 50 mₑ. A heavier mass is only rough, and the interpolation's noise can make it far too light.", "These masses can depend strongly on the U, and with the same U two codes differed by a quarter in one of our tests. Real carriers in such a crystal may hop as small polarons, which are left out.", "The remaining notes are on the crystal's structure and ground state.", "In our tests on oxides, the gap in r²SCAN with a U missed measured ones by 0.5 eV on average, and was about as often too wide as too narrow.", "r²SCAN+U can choose the wrong magnetic order, or give one to a crystal that really has none."], "caution": "Some of these results are doubtful; see the notes after them.", "values": {"electron_mass_mₑ": 1.6, "electron_masses_by_direction_mₑ": {"at 31° from the normal to the bc plane": 1.1, "at 23° from the normal to the ab plane": 1.8, "at 20° from b": 2.3}, "electron_density_of_states_mass_mₑ": 1.2, "effective_density_of_conduction_states_at_300_K_per_cm3": 3.4e+19, "distance_to_the_next_conduction_band_of_its_spin_eV": 0.17, "hole_mass_mₑ": 14, "hole_masses_by_direction_mₑ": {"along a": 4.6, "at 15° from c": "over 50", "at 15° from the normal to the ac plane": "over 50"}, "hole_density_of_states_mass_mₑ": 15, "effective_density_of_valence_states_at_300_K_per_cm3": 1.5e+21, "distance_to_the_next_valence_band_of_its_spin_eV": 0.0}, "structure": {"cell": {"a": 3.265, "b": 6.134, "c": 9.394, "alpha": 104.1, "beta": 90.66, "gamma": 91.82}, "sites": [["Fe", "2i", 0.2373, 0.3637, 0.1011], ["Fe", "2i", 0.2652, 0.7908, 0.6373], ["B", "2i", 0.3039, 0.3204, 0.6454], ["B", "2i", 0.3348, 0.8748, 0.1692], ["O", "2i", 0.2139, 0.0866, 0.1791], ["O", "2i", 0.2355, 0.2728, 0.4994], ["O", "2i", 0.2559, 0.5255, 0.7387], ["O", "2i", 0.2618, 0.6903, 0.0571], ["O", "2i", 0.4407, 0.1418, 0.7033]], "relaxed_in": "r²SCAN+U (U = 2.5 eV on Fe)", "starting_structure": "a calculated one from the Materials Project"}, "ground_state": {"method": "r²SCAN+U", "program": "dft", "energy_above_hull_meV_per_atom": 8, "magnetic_order": "antiferromagnetic"}, "notes_on_the_results": {"notes": ["Holes: 4.59 mₑ along a, 1200 at 15° from c and 1800 at 15° from the normal to the ac plane, with a harmonic mean of 13.7. Their density-of-states mass, with all bands and valleys, is 15.4 mₑ. At the edge's own wavevector, the next band of its spin lies 0.01 eV lower. Among the states within 0.1 eV of the edge, that vertical distance falls to zero.", "The magnetic cell is twice as large as the crystal's primitive cell. That folds the bands, so the next band can be the same one, brought from another wavevector.", "The remaining notes are on the crystal's structure and ground state.", "The lowest calculated mixture of competing phases rests on the fitted energy of Fe, with which that metal's compounds are usually off by 0.1 eV for each of its atoms, and seldom by over 0.3. Alloys and other metal-rich compounds of Fe are left out in r²SCAN+U, and one of them might lower the mixture."], "on_the_method": {"known_error": "We have no test on magnets or on bands as narrow as its holes', whose masses depend strongly on the functional and the U, and whose real carriers often hop as small polarons."}}, "run_times": {"this_property": ["r²SCAN+U single point with band energies, 5 runs (36 atoms, 120 k-points, spin-polarised): from 2.0 min (bands at 84 k-points) to 3.5 min (bands at 320 k-points) on 16 vCPUs (AMD EPYC), summing to 15 min.", "BoltzTraP2, band interpolation and Boltzmann transport (36 atoms, 16 bands, 483 irreducible k-points): 11 s on 4 vCPUs (AMD EPYC).", "Together these used 3.9 vCPU-hours."]}}